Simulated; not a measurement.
{"formula": "W6Mo5Cr", "space_group": "P-1", "property": "plasma frequency and Fermi velocity", "method": {"name": "r²SCAN", "program": "The DFT code and BoltzTraP2 26.3.1", "known_error": "In our tests on 28 metals, its plasma frequencies missed the measured ones by 13% in the median and were mostly too high, most of all in the magnets Fe and FeSn, at 1.7 and 2.6 times the measured."}, "notes": ["BoltzTraP2 interpolated the bands from 13610 irreducible k-points. The sums over the Fermi surface are at 300 K, without spin–orbit coupling. The plasma frequency is Drude's, unscreened. All electrons are taken to have one mean free path λ, which isn't calculated. Correlations that make electrons heavier are left out.", "The remaining notes are on the crystal's structure and ground state.", "r²SCAN puts the magnetic metals Cr, Fe and Co too low in energy beside many of their compounds, so one that has been made can seem unstable, most of all where that element is among its competing phases."], "values": {"plasma_frequency_eV": 6.79, "rms_fermi_velocity_1e5_m_per_s": 7.45, "resistivity_times_mean_free_path_1e-16_ohm_m2": 8.47, "lowest_plasma_frequency_eV": 6.46, "highest_plasma_frequency_eV": 7.01, "resistivity_times_mean_free_path_along_best_axis_1e-16_ohm_m2": 7.86, "resistivity_times_mean_free_path_along_worst_axis_1e-16_ohm_m2": 9.45}, "structure": {"cell": {"a": 5.202, "b": 5.443, "c": 6.839, "alpha": 82.48, "beta": 78.12, "gamma": 79.89}, "sites": [["W", "2i", 0.1653, 0.5827, 0.3301], ["W", "2i", 0.1658, 0.0844, 0.3317], ["W", "2i", 0.4977, 0.2522, 0.0001], ["Mo", "1a", 0, 0, 0], ["Mo", "2i", 0.331, 0.6652, 0.6695], ["Mo", "2i", 0.3321, 0.1677, 0.6682], ["Cr", "1c", 0, 0.5, 0]], "relaxed_in": "r²SCAN", "starting_structure": "a calculated one from the Alexandria database"}, "ground_state": {"method": "r²SCAN", "program": "dft", "energy_above_hull_meV_per_atom": 57, "magnetic_order": "none"}, "notes_on_the_results": {"notes": ["The plasma frequency is 7.01 eV at 3° from [110], 6.88 at 6° from [1−10] and 6.46 at 4° from the normal to the ab plane, with a root mean square of 6.79. On their own k-mesh, these sums have 0.49 states per eV and atom at the Fermi level.", "The resistivity times λ is 7.86 × 10⁻¹⁶ Ω m² at 11° from [110], 8.27 at 14° from [1−10] and 9.45 at 4° from the normal to the ab plane, with a harmonic mean of 8.47."]}, "run_times": {"this_property": ["r²SCAN single point with band energies, 27 runs (12 atoms, 252 k-points): from 12 s (bands at 217 k-points) to 2.1 min (bands at 972 k-points) on 16 vCPUs, summing to 17 min.", "BoltzTraP2, band interpolation and Boltzmann transport, 3 runs (12 atoms): from 9 s (10 bands, 217 irreducible k-points) to 31 s (11 bands, 1,640 irreducible k-points) on 4 vCPUs (AMD EPYC), summing to 52 s.", "BoltzTraP2, band interpolation and Boltzmann transport, 2 runs (12 atoms, 11 bands): 59 s (4,802 irreducible k-points) and 7.9 min (13,610 irreducible k-points) on 32 vCPUs (AMD EPYC).", "Together these used 9.3 vCPU-hours."]}}